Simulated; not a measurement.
{"material": "anatase TiO₂ with 1 In for Ti and 1 interstitial H in 16 formula units, in the lowest arrangement found, stress-free", "wanted": "its permittivity, soft modes and gap, as a capacitor's dielectric", "series": ["anatase TiO₂ with 1 M for Ti and 1 interstitial H in 16 formula units, in the lowest arrangement found, stress-free: M changes", "anatase TiO₂ with n times 1 In for Ti and 1 interstitial H, in the lowest arrangement found, stress-free: the share changes", "anatase TiO₂ with 1 In for Ti in 16 formula units, made neutral, in the lowest arrangement found, stress-free: what makes it neutral changes"], "method": "Plane-wave PAW DFT in VASP 6.6.1 (a patched build, r10), at 0 K and without spin, in a neutral periodic cell, Ti₁₅InHO₃₂. It has a cutoff of 600 eV, mostly the GW potentials, a correction for Pulay stress, and 4 k-points, moved a quarter of a step off Γ. The learned potential PET-MAD relaxed all 12 distinct arrangements of the added and missing atoms. It then searched for distortions from 202 shaken starts, and PBEsol relaxed its lowest 6 minima and went on from the lowest. The arrangements had two searches, of which the second and longer favoured symmetric ones, and replaced the first only if PBEsol put it 3 meV per formula unit lower. Each functional relaxed the atoms and the lattice itself, and went on downhill wherever a vibration at Γ was unstable, alone or with a strain, whose stiffness was taken from the learned potential. So only distortions with this cell's period were tried. Force constants are by central differences: along all 144 directions in PBEsol, and along the soft and polar ones (24 in r²SCAN+rVV10 and 27 in the LDA) in the others, with PBEsol's between the rest. Optical permittivities and Born charges are by perturbation theory, which VASP doesn't have for meta-GGAs. So each permittivity that is labelled r²SCAN+rVV10 has that functional's structure and forces, but PBEsol's optical part and Born charges on that structure. For fields of 1 MV/cm, the atoms are relaxed at fixed strain under the field's forces on their zero-field Born charges, with the symmetry that the field leaves. Gaps are on a finer mesh through Γ. A hybrid's is for the r²SCAN+rVV10 structure, as PBEsol's gap there plus the hybrid's change from it on a coarse mesh. The dielectric-dependent hybrid is PBE0 with its share of exact exchange set to 1 over PBEsol's mean optical permittivity there.", "definitions": "Permittivities are relative and at fixed strain, for one domain with classical ions at 0 K, and have no part from moving walls, hopping defects or carriers. a, b and c are the conventional axes of the ideal anatase structure, as this cell deforms them. Where it shears them, values along a, b and c are along the three perpendicular directions that lie nearest to them. A mean is a third of the trace. A numerical range is for every force constant being 0.1 eV/Å² stiffer or softer, and a permittivity is given as over a value where a direction that carries a dipole is too flat to resolve. The permittivity between two fields is the change in electric displacement over the change in field, each applied to the relaxed cell. An axis's soft mode is the lowest transverse vibration that gives at least a tenth of the ions' permittivity along it, or else the one that gives most. Where several give about a tenth, a slight change in the forces can change which that is. A negative frequency is an imaginary one. A polar distortion is one that allows a polarisation which the ions on their ideal sites wouldn't, and may be only a dopant's off-centring. Shifts are from the nearest ideal sites, less the anions' mean shift. Their polarisation has no part from the electrons, and includes that of the atoms that move around a dopant or vacancy, which isn't ferroelectricity. Space groups hold within 0.012 Å, and coordinations are Hoppe's effective ones. A cell's framework is the bonds of the cations on Ti's sites, up to 1.3 times each one's mean length. The cell counts as its phase while it keeps most of the ideal framework's bonds, gains few others, and keeps roughly its shape, so it may be tilted, distorted, or rebuilt around a dopant.", "known_errors": ["Against measurements, where the first method is judged by marks that were set beforehand. In these checks alone, a cell with any polar distortion counts as having a 1/ε of 0, since none of the measured crystals is ferroelectric.", "1/ε of rutile, anatase, SnO₂ and GeO₂ at room temperature, in r²SCAN+rVV10, PBEsol and the LDA: 7 values are off by a mean 27%, 31% and 21%, or with signs −23%, −31% and −19% (mark 20%). That misses.", "1/ε of rutile, titanates and BaZrO₃ under 50 K, in r²SCAN+rVV10, PBEsol and the LDA: 6 values are off by a mean 32%, 49% and 31%, or with signs −27%, −49% and −2.7% (mark 20%). That misses.", "1/ε between undoped oxides or their axes, in r²SCAN+rVV10, PBEsol and the LDA: 20 changes are off by 23%, 24% and 26% of their mean size (mark 50%); the sign is right in 20, 20 and 20 of 20 (mark 80%). That passes. Scored again afterwards, with each polar cell's own permittivity: 20 changes are off by 24%, 26% and 26% of their mean size; the sign is right in 20, 19 and 20 of 20.", "1/ε with doping or alloying, in rutile, perovskites and MgO, where Al in rutile has only a sign, in r²SCAN+rVV10, PBEsol and the LDA: 7 changes are off by 132%, 122% and 136% of their mean size (mark 50%); the sign is right in 8, 5 and 7 of 10 (mark 80%). That misses. Scored again afterwards, with each polar cell's own permittivity: 7 changes are off by 62%, 72% and 63% of their mean size; the sign is right in 8, 6 and 7 of 10.", "SrTiO₃'s permittivity between ±1 MV/cm at room temperature, from a fit that is probably extrapolated, and which of two directions in rutile a field lowers more, in r²SCAN+rVV10, PBEsol and the LDA: 1 value is off by 39%, 54% and 17%, or with signs 39%, 54% and 17% (mark 30%); the sign is right in 1, 1 and 1 of 1 (mark 100%). That misses.", "Undoped oxides' soft modes at room temperature, in r²SCAN+rVV10, PBEsol and the LDA: 11 values are off by a mean 17%, 27% and 15%, or with signs −14%, −27% and −9% (mark 15%). That misses.", "Undoped oxides' lattice constants at room temperature, in r²SCAN+rVV10, PBEsol and the LDA: 12 values are off by a mean 0.2%, 0.3% and 1.2%, or with signs −0.2%, −0.3% and −1.2% (mark 0.5%). That passes.", "Undoped oxides' optical permittivity, which for the first method is PBEsol's on its structure, in r²SCAN+rVV10, PBEsol and the LDA: 7 values are off by a mean 15%, 16% and 15%, or with signs 15%, 16% and 15% (mark 10%). That misses.", "Undoped oxides' gaps, mostly optical ones, in HSE06, the dielectric-dependent hybrid, r²SCAN+rVV10, PBEsol and the LDA: 18 values are off by a mean 8%, 6%, 29%, 42% and 40%, or with signs −2.6%, 3.0%, −29%, −42% and −40% (mark 10%); 11 changes are off by 38%, 20%, 38%, 48% and 43% of their mean size (mark 50%); the sign is right in 10, 11, 10, 9 and 10 of 11 (mark 80%). That passes.", "A ferroelectric cell's permittivity is that of one frozen domain. So a dopant or strain that makes it more polar can lower it here, and yet raise it at room temperature, by bringing the Curie point nearer. No such permittivity has a check against measurements.", "A finer k-mesh moved a soft mode's force constant by up to 0.1 eV/Å² in rutile, anatase and SrTiO₃, which is about 3% of a permittivity of 100, and 30% of one of 1,000. Equivalent axes can differ by as much. Four cases were repeated whole on finer meshes, which moved their gaps by under 1%.", "In the first 63 repeats in Quantum ESPRESSO, with other potentials, PBEsol's 1/ε differed by a median 3%. Soft crystals differed more: KTaO₃'s permittivity was about 330 here and 2,500 there, and BaO's 109 and 75.", "A doped cell is one arrangement, and not an average over them. So the arrangement, and the cell's shape, can decide the sign of a change, and of a trend with the share.", "The learned potential slightly favours polar forms. Of the first 135 cells that were searched again from another seed, two ended lower, by 1 and 4 meV per formula unit. "], "doubts": ["Some of these results are doubtful; see the notes after them."], "static_permittivity_along_a_b_c": {"r²SCAN+rVV10": [99.0, 59.4, 26.3], "PBEsol": [88.1, 66.2, 28.3], "LDA": [70.9, 52.3, 25.8]}, "mean_static_permittivity": {"r²SCAN+rVV10": 61.6, "PBEsol": 60.9, "LDA": 49.7}, "principal_static_permittivities": {"r²SCAN+rVV10": [25.9, 59.4, 99.3], "PBEsol": [27.4, 66.2, 89.0], "LDA": [25.7, 52.3, 71.0]}, "optical_permittivity_along_a_b_c": {"PBEsol on the r²SCAN+rVV10 structure": [6.68, 6.35, 6.03], "PBEsol": [6.65, 6.33, 6.02], "LDA": [6.71, 6.37, 6.04]}, "along a (the most polarisable axis in PBEsol)": {"static_permittivity's_numerical_range": {"r²SCAN+rVV10": [89.3, 116], "PBEsol": [82.4, 96.3], "LDA": [67.6, 75.3]}, "permittivity_between_fields_of_±1_MV_per_cm": {"r²SCAN+rVV10": 70.9, "PBEsol": 77.6, "LDA": 62.0}, "polarisation_gained_in_each_field_uC_per_cm2": {"r²SCAN+rVV10": [6.75, 5.64], "PBEsol": [8.09, 5.48], "LDA": [5.58, 5.23]}, "energy_stored_in_each_field_J_per_cm3": {"r²SCAN+rVV10": [2.87, 2.57], "PBEsol": [2.97, 2.57], "LDA": [2.63, 2.46]}}, "soft_mode_along_a_b_c_per_cm": {"r²SCAN+rVV10": [46, 236, 309], "PBEsol": [52, 224, 297], "LDA": [56, 238, 314]}, "its_share_of_the_ions'_permittivity": {"r²SCAN+rVV10": [0.38, 0.5, 0.16], "PBEsol": [0.25, 0.38, 0.2], "LDA": [0.17, 0.58, 0.16]}, "the_cell's_lowest_and_highest_optical_vibration_per_cm": {"PBEsol": [52, 3397]}, "gap_eV": {"r²SCAN+rVV10": 2.55, "PBEsol": 2.16, "LDA": 2.15, "HSE06": 3.7, "dielectric-dependent hybrid": 3.58}, "dielectric-dependent_hybrid's_share_of_exact_exchange": 0.157, "space_group": {"r²SCAN+rVV10": "Pm, whose arrangement is itself polar", "PBEsol": "Pm, whose arrangement is itself polar", "LDA": "Pm, whose arrangement is itself polar"}, "a_b_c_A": {"r²SCAN+rVV10": [3.78, 3.814, 9.623], "PBEsol": [3.775, 3.81, 9.656], "LDA": [3.745, 3.778, 9.57]}, "angles_deg": {"r²SCAN+rVV10": [90.0, 89.9, 90.0], "PBEsol": [90.0, 89.9, 90.0], "LDA": [90.0, 89.8, 90.0]}, "volume_per_formula_unit_A3": {"r²SCAN+rVV10": 34.68, "PBEsol": 34.72, "LDA": 33.85}, "mean_polar_shift_of_Ti_along_a_b_c_A": {"r²SCAN+rVV10": [-0.015, 0.0, -0.001], "PBEsol": [-0.018, 0.0, 0.0], "LDA": [-0.013, 0.0, 0.0]}, "polarisation_of_the_ions'_shifts_by_formal_charges_uC_per_cm2": {"r²SCAN+rVV10": 1.9, "PBEsol": 2.4, "LDA": 1.5}, "what_explains_them_in_r²SCAN+rVV10": {"by_element": {"Ti": {"mean_bond_A": 1.946, "shortest_bond_A": 1.82, "coordination": 5.9, "largest_shift_A": 0.15, "mean_PBEsol_born_charge_along_a_b_c_e": [6.5, 6.16, 5.61]}, "In": {"mean_bond_A": 2.102, "shortest_bond_A": 2.043, "coordination": 5.8, "largest_shift_A": 0.03, "mean_PBEsol_born_charge_along_a_b_c_e": [3.93, 4.01, 3.69]}, "O": {"largest_shift_A": 0.39, "mean_PBEsol_born_charge_along_a_b_c_e": [-3.19, -3.03, -2.76]}, "H": {"mean_bond_A": 0.976, "shortest_bond_A": 0.976, "coordination": 1.0, "largest_shift_A": 0.44, "mean_PBEsol_born_charge_along_a_b_c_e": [0.61, 0.59, 0.4]}}, "framework's_bonds": {"ideal": 96, "lost": 0, "new": 0}, "valence_edge": {"over_the_mean_potential_at_the_oxygen_cores_eV": 122.35, "elements'_shares": {"O": 0.96}}, "conduction_edge": {"over_the_mean_potential_at_the_oxygen_cores_eV": 124.91, "elements'_shares": {"Ti": 0.97}}}, "changes": {"from": "anatase TiO₂, stress-free", "1000 over the mean static permittivity": {"r²SCAN+rVV10": -4.8, "PBEsol": -2.9, "LDA": -2.3, "methods_agree_on_the_sign": "yes"}, "the permittivity between fields of ±1 MV/cm along the most polarisable axis": {"r²SCAN+rVV10": 13.6, "PBEsol": 15.0, "LDA": 8.9, "methods_agree_on_the_sign": "yes"}, "the gap, in eV": {"r²SCAN+rVV10": 0.0, "PBEsol": 0.02, "LDA": 0.04, "HSE06": 0.01, "dielectric-dependent hybrid": 0.08, "methods_agree_on_the_sign": "too close to tell"}}, "r²SCAN+rVV10_structure": {"cell_A": [[7.559, 0.0, 0.008], [0.0, 7.628, 0.0], [0.011, 0.0, 9.623]], "fractional_positions": {"Ti": "0.0023 0.9977 0.0009; 0.2458 0.2500 0.4962; 0.9973 0.2500 0.2407; 0.2482 0.9998 0.7473; 0.0023 0.5023 0.0009; 0.2495 0.7500 0.5002; 0.0009 0.7500 0.2482; 0.2482 0.5002 0.7473; 0.4975 0.0007 0.0024; 0.4946 0.2500 0.2436; 0.7442 0.9847 0.7586; 0.4975 0.4993 0.0024; 0.7477 0.7500 0.4965; 0.4969 0.7500 0.2468; 0.7442 0.5153 0.7586", "In": "0.7471 0.2500 0.4975", "O": "0.0013 0.9980 0.2038; 0.2307 0.2500 0.7052; 0.0097 0.2500 0.4444; 0.2506 0.9961 0.9558; 0.2483 0.9987 0.5436; 0.0020 0.2500 0.0346; 0.2480 0.2500 0.2812; 0.0012 0.9899 0.7935; 0.0013 0.5020 0.2038; 0.2616 0.7500 0.7072; 0.9996 0.7500 0.4562; 0.2506 0.5039 0.9558; 0.2483 0.5013 0.5436; 0.0008 0.7500 0.0421; 0.2487 0.7500 0.2914; 0.0012 0.5101 0.7935; 0.4965 0.9979 0.2042; 0.7948 0.2500 0.7278; 0.4847 0.2500 0.4472; 0.7489 0.9957 0.9618; 0.7453 0.9857 0.5567; 0.4956 0.2500 0.0389; 0.7482 0.2500 0.2721; 0.5003 0.0195 0.7915; 0.4965 0.5021 0.2042; 0.7388 0.7500 0.7249; 0.4971 0.7500 0.4535; 0.7489 0.5043 0.9618; 0.7453 0.5143 0.5567; 0.4982 0.7500 0.0398; 0.7490 0.7500 0.2940; 0.5003 0.4805 0.7915", "H": "0.9234 0.2500 0.7375"}}, "notes_on_the_results": {"doubts": ["In r²SCAN+rVV10, PBEsol and the LDA the cell is polar, so its permittivity may be a frozen ferroelectric's, and far from that at room temperature."]}, "run_times": ["a search with the learned potential PET-MAD (49 atoms): 264 s on 16 vCPUs (AMD EPYC).", "a search with the learned potential PET-MAD (49 atoms): 297 s on 32 vCPUs (AMD EPYC).", "PBEsol relaxation in VASP, 7 runs (49 atoms): 310 to 738 s each on 32 vCPUs (AMD EPYC, Intel Xeon).", "PBEsol forces on displaced atoms in VASP, 8 runs (49 atoms): 1,716 to 3,177 s each on 32 vCPUs (AMD EPYC, Intel Xeon).", "r²SCAN+rVV10 relaxation in VASP, 2 runs (49 atoms): 794 to 1,380 s each on 32 vCPUs (AMD EPYC).", "PBEsol permittivity and Born charges by perturbation theory in VASP, 2 runs (49 atoms): 2,947 to 4,163 s each on 32 vCPUs (Intel Xeon).", "r²SCAN+rVV10 forces on displaced atoms in VASP, 5 runs (49 atoms): 933 to 2,435 s each on 32 vCPUs (AMD EPYC, Intel Xeon).", "r²SCAN+rVV10 relaxation under constant forces in VASP, 4 runs (49 atoms): 1,322 to 1,761 s each on 32 vCPUs (AMD EPYC).", "r²SCAN+rVV10 levels on a fine mesh in VASP (49 atoms): 1,503 s on 32 vCPUs (AMD EPYC).", "PBEsol relaxation under constant forces in VASP, 2 runs (49 atoms): 704 to 795 s each on 32 vCPUs (AMD EPYC).", "PBEsol levels on a fine mesh in VASP, 2 runs (49 atoms): 1,186 to 1,310 s each on 32 vCPUs (AMD EPYC).", "LDA relaxation in VASP (49 atoms): 761 s on 32 vCPUs (Intel Xeon).", "LDA forces on displaced atoms in VASP, 4 runs (49 atoms): 304 to 1,297 s each on 32 vCPUs (AMD EPYC, Intel Xeon).", "LDA permittivity and Born charges by perturbation theory in VASP (49 atoms): 1,641 s on 32 vCPUs (AMD EPYC).", "LDA relaxation under constant forces in VASP, 2 runs (49 atoms): 444 to 546 s each on 32 vCPUs (AMD EPYC, Intel Xeon).", "LDA levels on a fine mesh in VASP (49 atoms): 640 s on 32 vCPUs (Intel Xeon).", "HSE06 single point in VASP (49 atoms): 1,560 s on 32 vCPUs (Intel Xeon).", "dielectric-dependent hybrid single point in VASP (49 atoms): 1,391 s on 32 vCPUs (AMD EPYC)."]}